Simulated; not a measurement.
{"formula": "Cd2Si2AsP3", "space_group": "C2", "property": "infrared spectrum", "method": {"name": "r²SCAN, from the harmonic vibrations at Γ and the Born charges", "program": "dft", "known_error": "In our tests of r²SCAN on 200 measured infrared and Raman lines of 41 crystals, half of the frequencies were within 1.6% and nine in ten within 7%, soft ones worst, but no intensity was compared with a measurement."}, "notes": ["By symmetry, the optical modes are 10A + 11B, seen in both Raman and infrared spectra.", "The lines are at their harmonic, transverse frequencies. Stability away from Γ wasn't calculated. Only some are described one by one, mostly the strongest. Intensities are areas, averaged over directions and for a mole of the formula as it's written. A relative one has the largest as 100. Brackets give the direction of the field that is absorbed. Only the main shares of the kinetic energy are given. A line with no motion named may still stretch bonds.", "The remaining notes are on the crystal's structure and ground state.", "The gap in r²SCAN is typically 20 to 30% too narrow, by our tests."], "caution": "Some of these results are doubtful; see the notes after them.", "values": {"infrared_active_lines": 21, "strongest_line_cm-1": 475, "its_intensity_km_per_mol": 692, "total_intensity_km_per_mol": 2893, "highest_polar_longitudinal_frequency_cm-1": 497, "lines": [{"frequency_cm-1": 64, "symmetry": "B (⊥ b)", "relative_intensity": 0, "raman_active": true, "kinetic_energy": "Cd 77%"}, {"frequency_cm-1": 148, "symmetry": "A (∥ b)", "relative_intensity": 11, "raman_active": true, "kinetic_energy": "Cd 43%, Si 25%, P 25%"}, {"frequency_cm-1": 272, "symmetry": "A (∥ b)", "relative_intensity": 15, "raman_active": true, "kinetic_energy": "P 85%"}, {"frequency_cm-1": 288, "symmetry": "B (⊥ b)", "relative_intensity": 16, "raman_active": true, "kinetic_energy": "P 84%"}, {"frequency_cm-1": 289, "symmetry": "B (⊥ b)", "relative_intensity": 20, "raman_active": true, "kinetic_energy": "P 93%"}, {"frequency_cm-1": 328, "symmetry": "B (⊥ b)", "relative_intensity": 14, "raman_active": true, "kinetic_energy": "P 51%, Si 27%, As 21%", "motion": "stretches Si–As"}, {"frequency_cm-1": 425, "symmetry": "B (⊥ b)", "relative_intensity": 25, "raman_active": true, "kinetic_energy": "P 49%, Si 46%", "motion": "stretches Si–P"}, {"frequency_cm-1": 444, "symmetry": "B (⊥ b)", "relative_intensity": 76, "raman_active": true, "kinetic_energy": "Si 63%, P 36%", "motion": "stretches Si–P"}, {"frequency_cm-1": 469, "symmetry": "A (∥ b)", "relative_intensity": 95, "raman_active": true, "kinetic_energy": "Si 52%, P 47%", "motion": "stretches Si–P"}, {"frequency_cm-1": 475, "symmetry": "B (⊥ b)", "relative_intensity": 100, "raman_active": true, "kinetic_energy": "P 51%, Si 49%", "motion": "stretches Si–P"}], "all_absorbing_lines_cm-1": [64, 65, 85, 101, 137, 148, 200, 206, 235, 272, 280, 288, 289, 315, 328, 406, 425, 441, 444, 469, 475], "their_relative_intensities": [0, 0, 0, 2, 8, 11, 7, 2, 10, 15, 0, 16, 20, 0, 14, 10, 25, 8, 76, 95, 100]}, "structure": {"cell": {"a": 12.007, "b": 5.73, "c": 5.77, "beta": 118.15}, "sites": [["Cd", "4c", 0.1289, 0, 0.8714], ["Si", "4c", 0.1271, 0.487, 0.3822], ["As", "2a", 0, 0.7015, 0], ["P", "2b", 0, 0.2859, 0.5], ["P", "4c", 0.2497, 0.2394, 0.2969]], "relaxed_in": "r²SCAN", "starting_structure": "a calculated one from the Open Quantum Materials Database"}, "ground_state": {"method": "r²SCAN", "program": "dft", "energy_above_hull_meV_per_atom": 3, "magnetic_order": "none"}, "notes_on_the_results": {"notes": ["The second strongest line, at 469 cm⁻¹, is 95% as strong as the strongest, so a small error could make them change places.", "The Born charges, as means over directions and each element's atoms, are 2.05 for Cd, 2.27 for Si, −1.89 for As and −2.25 for P."]}, "run_times": {"this_property": ["r²SCAN DFPT Γ-point phonons, permittivity and Born charges with their ground state (8 atoms, 96 k-points, 768-point k-mesh for the field's response in a reduced basis): 12 min on 16 vCPUs (Intel Xeon)."]}}